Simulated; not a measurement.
{"formula": "NiTe4O12", "space_group": "P1", "property": "magnetic ordering temperature, exchange couplings and magnons", "method": {"name": "r²SCAN+U (U = 2.4 eV on Ni) fit to collinear orders' energies, with a classical Monte Carlo", "program": "The DFT code and UppASD 6.0.2", "known_error": "On oxides and fluorides with a U it was mostly too low, and came within a quarter of the measured ordering temperature for 7 of 9 in our first test but only 1 of 11 in a second, where it gave 0.1 to 2 times the measured one, and it was far too high for a ferromagnetic iodide."}, "notes": ["These values belong to the calculated collinear order, which may well not be the real one, and another order would have others.", "The couplings are from the energies of collinear orders, with the relaxed crystal held. 14 runs were made, in cells of up to 34 atoms. The k-meshes have 48 to 54 points.", "The Curie–Weiss temperature is much rougher than an ordering temperature, and can have the wrong sign where couplings compete.", "With the same couplings, quantum spins S would have mean-field and Curie–Weiss temperatures (S + 1)/S times as large as these classical ones.", "With a U the couplings and magnons may still be too strong. Classical spins order too low, which can hide that in the temperature.", "The values leave out spin–orbit coupling.", "The remaining notes are on the crystal's structure and ground state.", "In our tests on oxides of divalent Mn or Ni, the gap in r²SCAN with a U was mostly too narrow, by up to 1.8 eV.", "r²SCAN+U can choose the wrong magnetic order, or give one to a crystal that really has none."], "caution": "Some of these results are doubtful; see the notes after them.", "values": {"curie_temperature_K": null}, "structure": {"cell": {"a": 5.043, "b": 5.523, "c": 7.533, "alpha": 84.01, "beta": 89.8, "gamma": 89.4}, "sites": [["Ni", "1a", -0.0008, 0.0019, 0.0007], ["Te", "1a", 0.0099, 0.3954, 0.6948], ["Te", "1a", 0.0235, 0.4051, 0.2242], ["Te", "1a", 0.4992, 0.8822, 0.6976], ["Te", "1a", 0.5105, 0.8741, 0.2154], ["O", "1a", 0.1258, 0.3436, 0.9294], ["O", "1a", 0.1802, 0.0167, 0.2432], ["O", "1a", 0.2054, 0.6895, 0.6274], ["O", "1a", 0.3004, 0.1798, 0.6201], ["O", "1a", 0.3651, 0.5568, 0.2704], ["O", "1a", 0.3626, 0.8589, 0.942], ["O", "1a", 0.6372, 0.8965, 0.4552], ["O", "1a", 0.686, 0.1556, 0.1241], ["O", "1a", 0.7066, 0.5879, 0.767], ["O", "1a", 0.806, 0.0743, 0.7616], ["O", "1a", 0.8228, 0.7072, 0.1313], ["O", "1a", 0.8693, 0.41, 0.4631]], "relaxed_in": "r²SCAN+U (U = 2.4 eV on Ni)", "starting_structure": "a calculated one from the Alexandria database"}, "ground_state": {"method": "r²SCAN+U", "program": "dft", "energy_above_hull_meV_per_atom": 108, "magnetic_order": "ferromagnetic", "kind_of_order_is_decided_in_this_method": false}, "notes_on_the_results": {"notes": ["The fit is too poor for any of the figures below to be given as a value. Such a misfit comes from couplings of more than two spins, from orbitals that are filled differently in different orders, or from longer couplings than could be fitted.", "They are fitted to E = −Σ J e·e over pairs of unit vectors, so a positive J favours parallel spins. There are 6 couplings, out to 9.1 Å, which take in those of longer bonds. Of the couplings, 4 are too small to tell from none, and taken as none. The fit has no separate term for one bond within that reach. The fit misses the energies by 0.03 meV per spin, where those energies span 0.22 meV per spin. The spins are Ni 2.0 μB, by the orders' net moments.", "The chief couplings in meV, each with the first atom's number of such neighbours: Ni–Ni +0.03 (2 at 5.04 Å), +0.06 (2 at 7.44 Å).", "All of one atom's couplings add up to: Ni +0.18 meV.", "In the model this order is stable against every small turn, so no spiral, canting or other order lies lower.", "In a classical Monte Carlo (UppASD) it orders at 0.29 K, against 0.70 K in mean field. In one direction its order has next to no stiffness, since its layers or chains are hardly coupled or since couplings cancel, and a lone layer or chain of such spins never quite orders. So the Monte Carlo's figure is only an estimate: the temperature at which the order spreads across the finite sample that was simulated, or across one of its layers. Whether and where the real crystal orders would depend on its anisotropy and on quantum fluctuations, which are left out. The Curie–Weiss temperature is +0.70 K.", "Magnons, by UppASD's linear spin-wave theory without anisotropy: their band is 0.36 meV wide, and some spins twist almost freely, at least in one direction, so no stiffness is given for the long waves.", "The remaining notes are on the crystal's structure and ground state.", "The magnetic order is undecided, since the lowest states are too close to rank with confidence."]}, "run_times": {"this_property": ["r²SCAN+U single point, 14 runs (34 atoms, spin-polarised): from 32 s (48 k-points) to 71 s (54 k-points) on 16 vCPUs (AMD EPYC), summing to 11 min.", "UppASD, classical Heisenberg Monte Carlo temperature scan with the model's ground state and spin waves (1 spin and 2 couplings per cell, supercells of some thousands of spins): 16 s on 16 vCPUs (Intel Xeon).", "Together these used 2.9 vCPU-hours."]}}